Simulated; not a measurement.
{"formula": "Cu2NiO2", "space_group": "C2/c", "property": "electronic permittivity and Born charges", "method": {"name": "HSE06 perturbation theory, with the ions held, on the structure from r²SCAN+U (U = 2.4 eV on Ni), in its magnetic order", "program": "dft", "known_error": "In our tests of HSE06 on 15 magnetic insulators, beside four in which it gave no value or didn't finish, the electronic permittivity was typically 6% from the measured one, and no crystal's mean error was much over 10%, except in two compounds of Eu, whose values were 20 and 51% too high."}, "notes": ["The structure's stability wasn't tested in HSE06.", "The remaining notes are on the crystal's structure and ground state.", "r²SCAN binds monovalent Cu in oxides too weakly against divalent Cu and the metal, by about 0.1 eV for each Cu atom in our test against measurement. So it makes Cu₂O unstable against CuO and Cu, though the real one is stable.", "In our tests on oxides of divalent Mn or Ni, the gap in r²SCAN with a U was mostly too narrow, by up to 1.8 eV.", "r²SCAN+U can choose the wrong magnetic order, or give one to a crystal that really has none."], "caution": "Some of these results are doubtful; see the notes after them.", "values": {"electronic_permittivity": null, "refractive_index": null, "principal_refractive_indices": null, "birefringence": null, "reflectance_below_the_gap": null, "electronic_polarisability_Å3_per_formula_unit": null, "electronic_permittivity_tensor": null, "born_charges_e": null}, "structure": {"cell": {"a": 7.526, "b": 8.29, "c": 5.3, "beta": 130.69}, "sites": [["Cu", "4a", 0, 0, 0], ["Cu", "4c", 0.25, 0.25, 0], ["Ni", "4e", 0, 0.4294, 0.25], ["O", "8f", 0.1989, 0.4183, 0.7332]], "relaxed_in": "r²SCAN+U (U = 2.4 eV on Ni)", "starting_structure": "a calculated one from the Alexandria database"}, "ground_state": {"method": "r²SCAN+U", "program": "dft", "energy_above_hull_meV_per_atom": 168, "magnetic_order": "antiferromagnetic"}, "notes_on_the_results": {"notes": ["The numbers that follow are only as calculated, and are too unsure to count as results. The response to a field didn't converge with the k-points of our usual mesh, and a run on a finer one gave no result.", "Electronic permittivity ε∞, with the ions held: 5.64 along b, and from 5.82 to 6.07 in the plane of a and c, with a mean of 5.84. Well below the gap and above the vibrations, the mean gives a refractive index of 2.417, and the birefringence is 0.089.", "Born charges in e, as means over directions: Cu1 +0.79 (principal values +0.12, +0.77 and +1.49), Cu2 +0.76 (principal values +0.25, +0.52 and +1.51), Ni +2.18 (principal values +1.65, +2.07 and +2.82), O −1.87 (principal values −2.25, −1.93 and −1.42).", "Where the gap without exact exchange is narrow or closed, as it is here, HSE06's electronic permittivity can be far off.", "The remaining notes are on the crystal's structure and ground state.", "Another structure of this formula, one built by analogy with a form of Ag₂NiO₂, in space group R-3m, lies 8 meV per atom below the crystal."]}, "run_times": {"this_property": ["HSE06 single point (20 atoms, 36 k-points, spin-polarised): 1.7 min on 16 vCPUs (AMD EPYC).", "HSE06 DFPT permittivity and Born charges with their ground state (20 atoms, 36 k-points, spin-polarised): 79 min on 32 vCPUs (Intel Xeon).", "PBEsol+U single point, 2 runs (20 atoms, spin-polarised): 22 s (36 k-points) and 44 s (150 k-points) on 4 vCPUs (Intel Xeon).", "PBEsol+U single point with band energies (20 atoms, 150 k-points, bands at 173 k-points, spin-polarised): 4 s on one H100 GPU.", "PBEsol+U single point with band energies, 2 runs (20 atoms, 150 k-points, spin-polarised): 66 s (bands at 19 k-points) and 1.8 min (bands at 9 k-points) on 4 vCPUs (Intel Xeon).", "HSE06 DFPT permittivity and Born charges with their ground state, unfinished (20 atoms, 126 k-points, spin-polarised): 10 h on 32 vCPUs (AMD EPYC).", "Together these used 369 vCPU-hours and 4 s of an H100."]}}